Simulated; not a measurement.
{"formula": "Mg4MnTe4S", "space_group": "I-4", "property": "lattice thermal conductivity", "of": {"temperature_K": 300}, "method": {"name": "the phonons' Boltzmann equation with three-phonon, four-phonon and isotope scattering but none by spins, and wave-like tunnelling between branches, on forces from r²SCAN+rVV10", "program": "The DFT code, phono3py 4.13 and FourPhonon 1.3, with our own scripts for the force constants", "known_error": "In our test of r²SCAN near 300 K on 44 crystals that are bonded in three dimensions, it lay typically 13% above single crystals' measured values and 50% above polycrystals', and one in ten was off by a factor of 2. None of those was a metal or a magnet, or held hydrogen."}, "notes": ["Te and S are ordered here on sites with like surroundings, over which a real sample may mix them at random. The conductivity is the ordered model's. Scattering by disorder is left out, so the disordered alloy's may be several times lower, above all where it mixes unlike masses.", "The conductivity is a mean over directions, for the perfect lattice as it is at 0 K, whether or not that survives to this temperature.", "The force constants were fitted to the forces in 70 randomly displaced supercells, with Born charges found by perturbation theory with PBEsol+U, on the crystal as relaxed in that, with a U of 3.9 eV on Mn.", "The forces are those of the antiferromagnetic state that was calculated, at 0 K. Heat that the spins carry is left out, and so is their scattering of phonons. That scattering would lower the lattice's part, above all where the spins are disordered. In our test at 300 K, MnF₂, MnO and MnTe, and NiO and Fe₂O₃ with a U, came out at 0.7 to 1.4 times their measured conductivities, but Cr₂O₃ at 3.4 times.", "The strongest bonds set the cubic forces' share, which says little of a loosely held atom.", "The carriers' medians are weighted by the heat that each mode carries, and that of the free path needn't be the product of the other two. These medians follow whichever modes still carry the heat, so more scattering can raise them.", "Branches are counted from the lowest at each wavevector.", "The phonons' mesh has 882 wavevectors, and a listed mode's share of the heat is that of all its equivalent wavevectors together. The modes nearest Γ also stand for the longer waves that the mesh misses, so their shares, and those of the lowest frequencies, depend on the mesh. The four-phonon rates are sampled at random, so the lifetime and share of a mode that is scattered mostly that way can be far off.", "Tunnelling between branches is in the conductivity, and is left out of the shares of the heat and of the medians.", "The grains' walls are taken to scatter every phonon. The values by axis within one grain include tunnelling.", "The heat capacity and the diffusivity too are the vibrations' alone.", "Wavevectors q are in the reciprocal axes of the conventional cell.", "The values leave out spin–orbit coupling.", "The remaining notes are on the crystal's structure and ground state.", "Without a U, the gap in r²SCAN+rVV10 of a compound with moments on an open d shell can be several times too narrow.", "With spin–orbit coupling a gap in r²SCAN+rVV10 is usually too narrow, so it needn't be nearer the real one than the gap without.", "r²SCAN+rVV10 can choose the wrong magnetic order, or give one to a crystal that really has none."], "structure": {"cell": {"a": 9.867, "c": 6.258}, "sites": [["Mg", "8g", 0.0913, 0.3147, 0.4736], ["Mn", "2a", 0, 0, 0], ["Te", "8g", 0.0997, 0.7963, 0.7529], ["S", "2c", 0, 0.5, 0.25]], "relaxed_in": "r²SCAN+rVV10", "starting_structure": "a calculated one, made by putting other elements into a structure from the Materials Project or the Crystallography Open Database and relaxing it with the learned potential PET-OMat"}, "values": {"conductivity_W_per_m_K": 6.8, "conductivity_by_axis_W_per_m_K": {"a": 7.0, "b": 7.0, "c": 6.4}, "isotopically_pure_conductivity_W_per_m_K": 7.0, "conductivity_in_100_nm_grains_W_per_m_K": 2.6, "conductivity_by_axis_within_one_100_nm_grain_W_per_m_K": {"a": 2.7, "b": 2.7, "c": 2.5}, "frequency_below_which_heat_is_carried_in_100_nm_grains_cm-1": {"50%": 37, "90%": 71}, "percent_of_heat_by_the_lowest_three_branches_in_100_nm_grains": 75, "lattice_thermal_diffusivity_mm2_per_s": 5.4, "isochoric_heat_capacity_MJ_per_m3_K": 1.27, "heat_carriers": {"median_free_path_nm": 200, "median_speed_km_per_s": 2.1, "median_lifetime_ps": 85, "percent_of_heat_capacity_that_carries_half_the_heat": 0.61}, "frequency_below_which_heat_is_carried_cm-1": {"50%": 28, "90%": 50}, "percent_of_heat_by_frequency_cm-1": {"0 to 10": 4, "10 to 20": 24, "20 to 30": 23, "30 to 40": 28, "40 to 50": 12, "50 to 60": 4, "60 to 70": 2, "over 70": 4}, "percent_of_heat_by_branch": {"1": 29, "2": 36, "3": 24, "4": 2, "5": 1, "6": 1, "7 to 30": 6}, "modes_that_carry_the_most_heat": [{"branch": 3, "at": "q = (1/7, 0, 1/9)", "equivalent_wavevectors": 8, "frequency_cm-1": 31, "speed_km_per_s": 3.9, "lifetime_ps": 120, "percent_of_heat": 5.7}, {"branch": 2, "at": "q = (1/7, 0, 1/9)", "equivalent_wavevectors": 8, "frequency_cm-1": 17, "speed_km_per_s": 2.6, "lifetime_ps": 190, "percent_of_heat": 4.0}, {"branch": 3, "at": "q = (1/7, 0, 0)", "equivalent_wavevectors": 4, "frequency_cm-1": 19, "speed_km_per_s": 3.9, "lifetime_ps": 160, "percent_of_heat": 3.7}, {"branch": 1, "at": "q = (1/7, 0, 0)", "equivalent_wavevectors": 4, "frequency_cm-1": 9, "speed_km_per_s": 2.3, "lifetime_ps": 440, "percent_of_heat": 3.6}, {"branch": 2, "at": "q = (1/7, 0, 0)", "equivalent_wavevectors": 4, "frequency_cm-1": 11, "speed_km_per_s": 2.2, "lifetime_ps": 410, "percent_of_heat": 3.2}, {"branch": 3, "at": "q = (1/7, 1/7, 0)", "equivalent_wavevectors": 4, "frequency_cm-1": 27, "speed_km_per_s": 3.8, "lifetime_ps": 150, "percent_of_heat": 2.9}, {"branch": 3, "at": "q = (1/7, 1/7, 1/9)", "equivalent_wavevectors": 8, "frequency_cm-1": 38, "speed_km_per_s": 3.8, "lifetime_ps": 73, "percent_of_heat": 2.8}, {"branch": 2, "at": "q = (1/7, 1/7, 1/9)", "equivalent_wavevectors": 8, "frequency_cm-1": 18, "speed_km_per_s": 2.6, "lifetime_ps": 150, "percent_of_heat": 2.6}], "heat_capacity_weighted_anharmonic_linewidth_percent_of_frequency": 1.1, "cubic_forces_at_classical_thermal_displacements_percent_of_harmonic": 23, "four_phonon_percent_of_heat_carrying_phonons_scattering": 16, "tunnelling_percent_of_conductivity": 1}, "ground_state": {"method": "r²SCAN+rVV10", "program": "dft", "energy_above_hull_meV_per_atom": 36, "magnetic_order": "antiferromagnetic"}, "notes_on_the_results": {"notes": ["The conductivity would be 22% higher without four-phonon scattering, and unchanged in the relaxation-time approximation.", "Our own correction for the longest sound waves, which phono3py's mesh samples poorly, gives 14% of the conductivity.", "By the fitted force constants, the lowest optical mode at Γ is 62 cm⁻¹, with 82% of its kinetic energy on Te and 18% on Mg; and the lowest mode of the waves that double the cell, at q = (1/2, 1/2, 0), is 36 cm⁻¹, moving the atoms mostly perpendicular to c, with 78% of its kinetic energy on Te and 13% on Mn. Under 40 cm⁻¹ the fit can be off by tens of cm⁻¹, and can hide a weak instability. A mode can be low because its atoms are heavy, so these shares needn't show which atom is held most loosely.", "A separate calculation of its harmonic spectrum, by frozen waves, found no imaginary mode at its own wavevectors."]}, "run_times": {"this_property": ["Drawing of randomly displaced supercells: 2 s on 4 vCPUs (AMD EPYC).", "r²SCAN+rVV10 single point, 74 runs (spin-polarised): from 29 s (80 atoms, 3 k-points) to 2.9 min (100 atoms, 9 k-points) on 16 vCPUs (AMD EPYC), summing to 69 min.", "PBEsol+U single point, 2 runs (20 atoms, spin-polarised): 16 s (16 k-points) and 36 s (72 k-points) on 4 vCPUs (Intel Xeon).", "PBEsol+U relaxation (20 atoms, 16 k-points, spin-polarised, 4 steps): 36 s on 4 vCPUs (Intel Xeon 6975P-C).", "PBEsol+U single point with band energies, 2 runs (20 atoms, 72 k-points, spin-polarised): 61 s (bands at 3 k-points) and 75 s (bands at 38 k-points) on 4 vCPUs (Intel Xeon 6975P-C).", "PBEsol+U DFPT permittivity and Born charges with their ground state (20 atoms, 24 k-points, further k-points of its own for the field's response, spin-polarised): 53 s on 16 vCPUs (AMD EPYC).", "phono3py and FourPhonon, phonon Boltzmann transport with three-phonon scattering and randomly sampled four-phonon processes, after a fit of force constants to given forces (10 atoms, 882 three-phonon q-points): 3.5 min on 16 vCPUs (AMD EPYC).", "Together these used 20 vCPU-hours."]}}